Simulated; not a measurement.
{"formula": "CaH4C4O6", "space_group": "C222_1", "property": "phonon spectrum", "method": {"name": "harmonic phonons by finite displacements in r²SCAN", "program": "The DFT code for the forces and phonopy 4.13 for the interpolation, with our own scripts for the force constants and sums", "known_error": "In our tests of r²SCAN on insulators without moments, the highest optical frequency at Γ, without any longitudinal shift, was typically 1.3% from the measured one (91 crystals) and the entropy at 298 K 1.2% (62), with nine in ten within about 6 and 4%, but one soft polar mode was 30% too low."}, "notes": ["The force constants are from frozen waves at 6 distinct wavevectors, on a superlattice that is at least 12 Å across.", "The LO–TO splitting is from Born charges and ε∞ found by perturbation theory with r²SCAN.", "The optical frequencies at Γ are without the shift of the longitudinal modes.", "The sums over the modes are given whether or not the crystal survives to each temperature, and leave out anharmonicity and thermal expansion.", "An instability between the calculated wavevectors could be missed, as could a weak one to a uniform strain.", "The Debye temperature is that of a Debye spectrum with the same mean frequency, and can lie far from the usual one, which rests on the sound waves.", "The dispersion's lines are in the reciprocal axes of the conventional cell, and run from Γ up to the wave that doubles the primitive cell. A point with * is interpolated, which is least sure for the lowest branches, and can make a real mode imaginary. At ζ = 0 the longitudinal modes have their shift for that direction.", "Wavevectors q are in the reciprocal axes of the conventional cell. After ≡ comes the shortest equivalent one.", "The remaining notes are on the crystal's structure and ground state.", "The gap in r²SCAN is typically 20 to 30% too narrow, by our tests."], "values": {"has_imaginary_modes": false, "highest_frequency_cm-1": 3321, "optical_frequencies_at_gamma_cm-1": [58, 109, 111, 123, 129, 131, 140, 151, 157, 171, 173, 176, 188, 189, 213, 224, 231, 239, 244, 282, 292, 299, 310, 310, 316, 343, 362, 395, 400, 425, 427, 429, 430, 536, 541, 561, 571, 653, 655, 691, 701, 710, 729, 756, 764, 768, 770, 814, 815, 955, 956, 960, 962, 1034, 1036, 1090, 1097, 1098, 1102, 1233, 1241, 1254, 1261, 1273, 1280, 1310, 1325, 1345, 1347, 1400, 1414, 1441, 1446, 1456, 1462, 1595, 1598, 1599, 1622, 3020, 3022, 3032, 3034, 3253, 3253, 3254, 3259], "highest_longitudinal_frequency_at_gamma_cm-1": 3321, "frequencies_at_zone_boundary_cm-1": {"q = (0, 0, 1/2)": [45, 45, 75, 75, 96, 96, 118, 118, 144, 144, 159, 159, 163, 163, 192, 192, 202, 202, 230, 230, 238, 238, 293, 293, 308, 308, 312, 312, 367, 367, 398, 398, 427, 427, 429, 429, 538, 538, 569, 569, 654, 654, 705, 705, 725, 725, 760, 760, 769, 769, 820, 820, 956, 956, 961, 961, 1035, 1035, 1093, 1093, 1101, 1101, 1239, 1239, 1257, 1257, 1276, 1276, 1318, 1318, 1347, 1347, 1407, 1407, 1442, 1442, 1462, 1462, 1597, 1597, 1617, 1617, 3021, 3021, 3033, 3033, 3253, 3253, 3259, 3259], "q = (1, 0, 0) ≡ (0, 1, 0)": [51, 83, 88, 101, 105, 106, 111, 143, 144, 146, 152, 155, 155, 179, 188, 209, 211, 214, 227, 233, 259, 261, 264, 279, 296, 301, 303, 326, 337, 360, 396, 397, 410, 413, 468, 471, 522, 528, 557, 564, 658, 670, 689, 691, 702, 712, 732, 742, 790, 801, 804, 808, 946, 947, 980, 983, 1031, 1035, 1092, 1099, 1104, 1109, 1234, 1242, 1257, 1262, 1283, 1286, 1335, 1359, 1366, 1376, 1384, 1397, 1424, 1427, 1466, 1469, 1576, 1590, 1604, 1674, 3021, 3021, 3033, 3034, 3244, 3249, 3282, 3313], "q = (1/2, 1/2, 0)": [58, 76, 92, 96, 112, 123, 128, 131, 140, 145, 161, 165, 178, 178, 192, 193, 205, 213, 224, 227, 240, 259, 265, 273, 285, 293, 298, 308, 341, 360, 401, 402, 417, 423, 456, 459, 530, 535, 564, 566, 651, 659, 694, 698, 702, 727, 749, 750, 781, 786, 806, 814, 950, 951, 973, 973, 1032, 1035, 1093, 1097, 1103, 1106, 1239, 1249, 1257, 1260, 1281, 1285, 1318, 1333, 1362, 1364, 1392, 1398, 1450, 1450, 1454, 1456, 1590, 1595, 1631, 1643, 3021, 3022, 3033, 3034, 3254, 3254, 3268, 3280], "q = (1, 0, 1/2) ≡ (0, 1, 1/2)": [69, 69, 101, 101, 106, 106, 127, 127, 150, 150, 165, 165, 171, 171, 182, 182, 207, 207, 231, 231, 257, 257, 277, 277, 301, 301, 312, 312, 352, 352, 397, 397, 410, 410, 470, 470, 525, 525, 561, 561, 665, 665, 689, 689, 708, 708, 737, 737, 796, 796, 806, 806, 946, 946, 981, 981, 1033, 1033, 1095, 1095, 1106, 1106, 1238, 1238, 1259, 1259, 1284, 1284, 1347, 1347, 1372, 1372, 1392, 1392, 1427, 1427, 1464, 1464, 1580, 1580, 1642, 1642, 3021, 3021, 3033, 3033, 3246, 3246, 3294, 3294], "q = (1/2, 1/2, 1/2)": [70, 70, 104, 104, 122, 122, 136, 136, 145, 145, 160, 160, 180, 180, 188, 188, 206, 206, 219, 219, 249, 249, 265, 265, 294, 294, 304, 304, 356, 356, 401, 401, 419, 419, 457, 457, 532, 532, 566, 566, 655, 655, 696, 696, 717, 717, 750, 750, 785, 785, 809, 809, 950, 950, 973, 973, 1034, 1034, 1095, 1095, 1104, 1104, 1244, 1244, 1258, 1258, 1283, 1283, 1327, 1327, 1364, 1364, 1394, 1394, 1450, 1450, 1453, 1453, 1596, 1596, 1626, 1626, 3021, 3021, 3034, 3034, 3253, 3253, 3273, 3273]}, "dispersion_cm-1": {"(ζ, 0, 0)": {"ζ = 0": [0, 0, 0, 58, 109, 111, 123, 131, 131, 140, 153, 157, 171, 173, 176, 188, 189, 213, 224, 231, 244, 262, 282, 292, 299, 311, 316, 335, 343, 362, 395, 400, 425, 427, 430, 432, 536, 541, 561, 571, 653, 655, 691, 701, 710, 729, 756, 765, 768, 770, 814, 819, 955, 956, 960, 962, 1034, 1036, 1090, 1098, 1102, 1106, 1233, 1254, 1261, 1262, 1273, 1294, 1310, 1325, 1345, 1358, 1400, 1414, 1441, 1446, 1456, 1462, 1595, 1599, 1622, 1660, 3020, 3022, 3032, 3034, 3253, 3253, 3254, 3261], "ζ = 1/2*": [48, 64, 86, 96, 108, 111, 126, 134, 136, 157, 157, 174, 175, 184, 192, 193, 211, 220, 220, 224, 239, 262, 265, 278, 278, 298, 306, 307, 342, 360, 395, 401, 416, 424, 455, 457, 529, 536, 561, 569, 656, 661, 687, 696, 704, 726, 742, 750, 781, 789, 808, 815, 946, 948, 974, 978, 1032, 1035, 1093, 1099, 1101, 1108, 1240, 1252, 1256, 1262, 1283, 1289, 1315, 1343, 1351, 1365, 1400, 1400, 1434, 1438, 1463, 1463, 1591, 1603, 1606, 1664, 3021, 3022, 3033, 3034, 3246, 3250, 3272, 3279], "ζ = 1": [51, 83, 88, 101, 105, 106, 111, 143, 144, 146, 152, 155, 155, 179, 188, 209, 211, 214, 227, 233, 259, 261, 264, 279, 296, 301, 303, 326, 337, 360, 396, 397, 410, 413, 468, 471, 522, 528, 557, 564, 658, 670, 689, 691, 702, 712, 732, 742, 790, 801, 804, 808, 946, 947, 980, 983, 1031, 1035, 1092, 1099, 1104, 1109, 1234, 1242, 1257, 1262, 1283, 1286, 1335, 1359, 1366, 1376, 1384, 1397, 1424, 1427, 1466, 1469, 1576, 1590, 1604, 1674, 3021, 3021, 3033, 3034, 3244, 3249, 3282, 3313]}, "(0, ζ, 0)": {"ζ = 0": [0, 0, 0, 58, 109, 116, 123, 129, 131, 140, 151, 157, 171, 176, 178, 188, 189, 213, 224, 239, 244, 268, 282, 292, 299, 310, 311, 317, 343, 362, 397, 400, 426, 427, 429, 430, 541, 552, 561, 571, 653, 660, 691, 702, 710, 729, 756, 764, 768, 780, 814, 815, 955, 957, 960, 962, 1034, 1036, 1090, 1097, 1102, 1108, 1233, 1241, 1257, 1261, 1273, 1280, 1325, 1338, 1345, 1347, 1400, 1414, 1446, 1456, 1462, 1464, 1595, 1598, 1599, 1632, 3020, 3022, 3032, 3034, 3253, 3253, 3259, 3321], "ζ = 1/2*": [41, 53, 84, 91, 111, 117, 117, 128, 129, 146, 159, 159, 177, 180, 181, 189, 199, 206, 227, 229, 234, 270, 272, 281, 293, 312, 312, 314, 339, 361, 398, 401, 420, 422, 451, 453, 532, 541, 562, 563, 653, 662, 696, 698, 703, 721, 745, 752, 779, 792, 805, 812, 952, 955, 969, 972, 1032, 1036, 1091, 1099, 1103, 1109, 1233, 1241, 1257, 1261, 1278, 1283, 1335, 1340, 1353, 1356, 1395, 1402, 1444, 1449, 1458, 1469, 1582, 1590, 1606, 1656, 3021, 3022, 3032, 3034, 3249, 3254, 3267, 3318], "ζ = 1": [51, 83, 88, 101, 105, 106, 111, 143, 144, 146, 152, 155, 155, 179, 188, 209, 211, 214, 227, 233, 259, 261, 264, 279, 296, 301, 303, 326, 337, 360, 396, 397, 410, 413, 468, 471, 522, 528, 557, 564, 658, 670, 689, 691, 702, 712, 732, 742, 790, 801, 804, 808, 946, 947, 980, 983, 1031, 1035, 1092, 1099, 1104, 1109, 1234, 1242, 1257, 1262, 1283, 1286, 1335, 1359, 1366, 1376, 1384, 1397, 1424, 1427, 1466, 1469, 1576, 1590, 1604, 1674, 3021, 3021, 3033, 3034, 3244, 3249, 3282, 3313]}, "(0, 0, ζ)": {"ζ = 0": [0, 0, 0, 59, 109, 111, 123, 129, 131, 140, 151, 157, 173, 176, 177, 188, 213, 219, 224, 231, 239, 247, 285, 292, 299, 310, 311, 316, 362, 375, 395, 400, 425, 429, 429, 430, 536, 541, 567, 571, 653, 655, 701, 710, 719, 729, 756, 764, 768, 770, 815, 826, 955, 956, 960, 962, 1034, 1036, 1090, 1097, 1098, 1102, 1237, 1241, 1254, 1261, 1273, 1280, 1310, 1325, 1346, 1347, 1400, 1414, 1441, 1446, 1461, 1462, 1595, 1598, 1617, 1622, 3020, 3022, 3032, 3034, 3253, 3254, 3259, 3259], "ζ = 1/4*": [25, 40, 56, 59, 100, 102, 119, 126, 141, 143, 154, 158, 168, 171, 183, 189, 204, 215, 227, 231, 238, 242, 287, 298, 300, 308, 310, 317, 363, 372, 396, 399, 426, 428, 429, 429, 536, 540, 568, 570, 653, 655, 702, 708, 721, 728, 757, 763, 769, 770, 816, 824, 955, 956, 960, 962, 1034, 1036, 1091, 1095, 1100, 1102, 1237, 1240, 1255, 1260, 1274, 1279, 1312, 1323, 1346, 1347, 1402, 1412, 1441, 1445, 1462, 1462, 1595, 1598, 1617, 1620, 3021, 3022, 3033, 3034, 3253, 3254, 3259, 3259], "ζ = 1/2": [45, 45, 75, 75, 96, 96, 118, 118, 144, 144, 159, 159, 163, 163, 192, 192, 202, 202, 230, 230, 238, 238, 293, 293, 308, 308, 312, 312, 367, 367, 398, 398, 427, 427, 429, 429, 538, 538, 569, 569, 654, 654, 705, 705, 725, 725, 760, 760, 769, 769, 820, 820, 956, 956, 961, 961, 1035, 1035, 1093, 1093, 1101, 1101, 1239, 1239, 1257, 1257, 1276, 1276, 1318, 1318, 1347, 1347, 1407, 1407, 1442, 1442, 1462, 1462, 1597, 1597, 1617, 1617, 3021, 3021, 3033, 3033, 3253, 3253, 3259, 3259]}}, "density_of_states": {"bin_width_cm-1": 200, "percent_of_modes": [18, 17, 10, 11, 7, 7, 13, 7, 2, 0, 0, 0, 0, 0, 0, 4, 4]}, "mean_frequency_cm-1": 922, "mean_frequency_by_element_cm-1": {"Ca": 209, "H": 1713, "C": 937, "O": 504}, "debye_temperature_of_the_mean_frequency_K": 1769, "widest_gap_cm-1": 1346, "branch_groups": [{"branches": 30, "range_cm-1": [0, 375], "kinetic_energy_percent": {"O": 62, "Ca": 19, "C": 16}}, {"branches": 6, "range_cm-1": [394, 471], "kinetic_energy_percent": {"O": 81}}, {"branches": 4, "range_cm-1": [522, 571], "kinetic_energy_percent": {"O": 73, "C": 20}}, {"branches": 2, "range_cm-1": [651, 670], "kinetic_energy_percent": {"C": 45, "H": 38, "O": 17}}, {"branches": 10, "range_cm-1": [687, 826], "kinetic_energy_percent": {"C": 36, "H": 35, "O": 29}}, {"branches": 4, "range_cm-1": [945, 983], "kinetic_energy_percent": {"C": 54, "O": 35, "H": 11}}, {"branches": 2, "range_cm-1": [1031, 1036], "kinetic_energy_percent": {"C": 84, "H": 11}}, {"branches": 4, "range_cm-1": [1090, 1109], "kinetic_energy_percent": {"C": 55, "O": 34, "H": 11}}, {"branches": 4, "range_cm-1": [1233, 1263], "kinetic_energy_percent": {"H": 82, "C": 13}}, {"branches": 2, "range_cm-1": [1273, 1294], "kinetic_energy_percent": {"H": 84, "C": 11}}, {"branches": 4, "range_cm-1": [1310, 1376], "kinetic_energy_percent": {"H": 59, "C": 25, "O": 16}}, {"branches": 2, "range_cm-1": [1384, 1414], "kinetic_energy_percent": {"H": 67, "C": 18, "O": 15}}, {"branches": 4, "range_cm-1": [1424, 1469], "kinetic_energy_percent": {"C": 52, "H": 26, "O": 21}}, {"branches": 4, "range_cm-1": [1576, 1674], "kinetic_energy_percent": {"C": 70, "O": 26}}, {"branches": 2, "range_cm-1": [3020, 3022], "kinetic_energy_percent": {"H": 93}}, {"branches": 2, "range_cm-1": [3032, 3034], "kinetic_energy_percent": {"H": 92}}, {"branches": 4, "range_cm-1": [3244, 3321], "kinetic_energy_percent": {"H": 93}}], "zero_point_energy_meV_per_atom": 171.5, "vibrational_free_energy_meV_per_atom": {"50 K": 171, "100 K": 170, "200 K": 165, "298 K": 155, "600 K": 102, "1000 K": -9}, "vibrational_entropy_J_per_K_mol_atoms": {"50 K": 0.8, "100 K": 3.0, "200 K": 7.6, "298 K": 11.6, "600 K": 21.7, "1000 K": 31.5}, "isochoric_heat_capacity_J_per_K_mol_atoms": {"50 K": 1.8, "100 K": 4.7, "200 K": 8.7, "298 K": 11.5, "600 K": 17.3, "1000 K": 20.8}, "isochoric_specific_heat_at_298_K_J_per_g_K": 0.92, "mean_on_site_force_constant_N_per_m": {"Ca": 122, "H": 234, "C": 818, "O": 446}, "rms_displacement_along_one_axis_at_298_K_Å": {"Ca": 0.097, "H": 0.159, "C": 0.099, "O": 0.122}, "rms_displacement_along_one_axis_at_0_K_Å": {"Ca": 0.05, "H": 0.125, "C": 0.055, "O": 0.066}, "rms_displacement_by_axis_at_298_K_Å": {"Ca": {"a": 0.095, "b": 0.092, "c": 0.103}, "H": {"a": 0.159, "b": 0.141, "c": 0.175}, "C": {"a": 0.102, "b": 0.083, "c": 0.111}, "O": {"a": 0.114, "b": 0.092, "c": 0.154}}}, "structure": {"cell": {"a": 7.64, "b": 9.894, "c": 7.206}, "sites": [["Ca", "4b", 0, 0.0883, 0.25], ["H", "8c", -0.0043, 0.3828, 0.5421], ["H", "8c", 0.1597, 0.4502, 0.2614], ["C", "8c", 0.0681, 0.3623, 0.6702], ["C", "8c", 0.1571, 0.2253, 0.6462], ["O", "8c", 0.0679, 0.1323, 0.5738], ["O", "8c", 0.1873, 0.2856, 0.2021], ["O", "8c", 0.2002, 0.4588, 0.7019]], "relaxed_in": "r²SCAN", "starting_structure": "a measured one from the Crystallography Open Database"}, "ground_state": {"method": "r²SCAN", "program": "dft", "energy_above_hull_meV_per_atom": 137, "magnetic_order": "none"}, "notes_on_the_results": {"notes": ["The zone's boundary is listed only where a wave doubles the cell. The softest mode there has 54% of its kinetic energy on O, 26% on C and 18% on Ca, and moves the atoms mostly along a."]}, "run_times": {"this_property": ["r²SCAN single point (30 atoms, 4×4×4 k-mesh): 24 s on 4 vCPUs (AMD EPYC).", "r²SCAN single point, 205 runs: from 5 s (30 atoms, 4×4×4 k-mesh) to 23 s (60 atoms, 32 k-points) on 16 vCPUs (AMD EPYC), summing to 48 min.", "r²SCAN DFPT permittivity and Born charges with their ground state (30 atoms, 36 k-points, further k-points of its own for the field's response): 11 s on 16 vCPUs (AMD EPYC).", "phonopy, phonon spectrum and thermal properties from given force constants (30 atoms): 7 s on 4 vCPUs (AMD EPYC).", "phonopy, phonon density of states from given force constants (30 atoms): 4 s on 4 vCPUs (AMD EPYC).", "phonopy, phonon dispersion from given force constants (30 atoms): 2 s on 4 vCPUs (AMD EPYC).", "Together these used 13 vCPU-hours."]}}